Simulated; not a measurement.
{"material": "perovskite CaTiO₃ with 4 Pb for Ca in 8 formula units, with its cations in a quasi-random order, stress-free", "wanted": "its permittivity, soft modes and gap, as a capacitor's dielectric", "series": ["perovskite ATiO₃ with 4 Pb for A in 8 formula units, with its cations in a quasi-random order, stress-free: A changes", "perovskite CaTiO₃ with n times 1 Pb for Ca, with its cations in a quasi-random order, stress-free: the share changes"], "method": "Plane-wave PAW DFT in VASP 6.6.1 (a patched build, r10), at 0 K and without spin, in a neutral periodic cell, Ca₄Pb₄Ti₈O₂₄. It has a cutoff of 600 eV, mostly the GW potentials, a correction for Pulay stress, and 8 k-points, moved a quarter of a step off Γ. Its cations' order is the one in that cell whose pair correlations are nearest to a random alloy's. The learned potential PET-MAD searched for distortions from 34 shaken starts, and PBEsol relaxed its lowest minimum. As the cell repeats, its added Pb atoms form an endless network of sites under 4 Å apart. Each functional relaxed the atoms and the lattice itself, and went on downhill wherever a vibration at Γ was unstable, alone or with a strain, whose stiffness was taken from the learned potential. So only distortions with this cell's period were tried. Force constants are by central differences: along all 117 directions in PBEsol, and along the soft and polar ones (22 in r²SCAN+rVV10 and 27 in the LDA) in the others, with PBEsol's between the rest. Optical permittivities and Born charges are by perturbation theory, which VASP doesn't have for meta-GGAs. So each permittivity that is labelled r²SCAN+rVV10 has that functional's structure and forces, but PBEsol's optical part and Born charges on that structure. For fields of 1 MV/cm, the atoms are relaxed at fixed strain under the field's forces on their zero-field Born charges, with the symmetry that the field leaves. Gaps are on a finer mesh through Γ. A hybrid's is for the r²SCAN+rVV10 structure, as PBEsol's gap there plus the hybrid's change from it on a coarse mesh. The dielectric-dependent hybrid is PBE0 with its share of exact exchange set to 1 over PBEsol's mean optical permittivity there.", "definitions": "Permittivities are relative and at fixed strain, for one domain with classical ions at 0 K, and have no part from moving walls, hopping defects or carriers. a, b and c are the conventional axes of the ideal perovskite structure, as this cell deforms them. Where it shears them, values along a, b and c are along the three perpendicular directions that lie nearest to them. A mean is a third of the trace. A numerical range is for every force constant being 0.1 eV/Å² stiffer or softer, and a permittivity is given as over a value where a direction that carries a dipole is too flat to resolve. The permittivity between two fields is the change in electric displacement over the change in field, each applied to the relaxed cell. An axis's soft mode is the lowest transverse vibration that gives at least a tenth of the ions' permittivity along it, or else the one that gives most. Where several give about a tenth, a slight change in the forces can change which that is. A negative frequency is an imaginary one. A polar distortion is one that allows a polarisation which the ions on their ideal sites wouldn't, and may be only a dopant's off-centring. Shifts are from the nearest ideal sites, less the anions' mean shift. Their polarisation has no part from the electrons, and includes that of the atoms that move around a dopant or vacancy, which isn't ferroelectricity. Space groups hold within 0.012 Å, and coordinations are Hoppe's effective ones. A cell's framework is the bonds of the cations on Ti's sites, up to 1.3 times each one's mean length. The cell counts as its phase while it keeps most of the ideal framework's bonds, gains few others, and keeps roughly its shape, so it may be tilted, distorted, or rebuilt around a dopant.", "known_errors": ["Against measurements, where the first method is judged by marks that were set beforehand. In these checks alone, a cell with any polar distortion counts as having a 1/ε of 0, since none of the measured crystals is ferroelectric.", "1/ε of titanates and KTaO₃ at room temperature, in r²SCAN+rVV10, PBEsol and the LDA: 5 values are off by a mean 46%, 61% and 32%, or with signs −43%, −61% and −12% (mark 20%). That misses. Scored again afterwards, with each polar cell's own permittivity: 5 values are off by a mean 36%, 42% and 32%, or with signs −33%, −41% and −12%.", "1/ε of rutile, titanates and BaZrO₃ under 50 K, in r²SCAN+rVV10, PBEsol and the LDA: 6 values are off by a mean 32%, 49% and 31%, or with signs −27%, −49% and −2.7% (mark 20%). That misses.", "1/ε between undoped oxides or their axes, in r²SCAN+rVV10, PBEsol and the LDA: 20 changes are off by 23%, 24% and 26% of their mean size (mark 50%); the sign is right in 20, 20 and 20 of 20 (mark 80%). That passes. Scored again afterwards, with each polar cell's own permittivity: 20 changes are off by 24%, 26% and 26% of their mean size; the sign is right in 20, 19 and 20 of 20.", "1/ε with doping or alloying, in rutile, perovskites and MgO, where Al in rutile has only a sign, in r²SCAN+rVV10, PBEsol and the LDA: 7 changes are off by 132%, 122% and 136% of their mean size (mark 50%); the sign is right in 8, 5 and 7 of 10 (mark 80%). That misses. Scored again afterwards, with each polar cell's own permittivity: 7 changes are off by 62%, 72% and 63% of their mean size; the sign is right in 8, 6 and 7 of 10.", "Whether a crystal, alloy or strained film is ferroelectric when cold, in r²SCAN+rVV10, PBEsol and the LDA: it's right in 17, 15 and 17 of 19 (mark 80%). That passes.", "SrTiO₃'s permittivity between ±1 MV/cm at room temperature, from a fit that is probably extrapolated, and which of two directions in rutile a field lowers more, in r²SCAN+rVV10, PBEsol and the LDA: 1 value is off by 39%, 54% and 17%, or with signs 39%, 54% and 17% (mark 30%); the sign is right in 1, 1 and 1 of 1 (mark 100%). That misses.", "Undoped oxides' soft modes at room temperature, in r²SCAN+rVV10, PBEsol and the LDA: 11 values are off by a mean 17%, 27% and 15%, or with signs −14%, −27% and −9% (mark 15%). That misses.", "Undoped oxides' lattice constants at room temperature, in r²SCAN+rVV10, PBEsol and the LDA: 12 values are off by a mean 0.2%, 0.3% and 1.2%, or with signs −0.2%, −0.3% and −1.2% (mark 0.5%). That passes.", "Undoped oxides' optical permittivity, which for the first method is PBEsol's on its structure, in r²SCAN+rVV10, PBEsol and the LDA: 7 values are off by a mean 15%, 16% and 15%, or with signs 15%, 16% and 15% (mark 10%). That misses.", "Undoped oxides' gaps, mostly optical ones, in HSE06, the dielectric-dependent hybrid, r²SCAN+rVV10, PBEsol and the LDA: 18 values are off by a mean 8%, 6%, 29%, 42% and 40%, or with signs −2.6%, 3.0%, −29%, −42% and −40% (mark 10%); 11 changes are off by 38%, 20%, 38%, 48% and 43% of their mean size (mark 50%); the sign is right in 10, 11, 10, 9 and 10 of 11 (mark 80%). That passes.", "Undoped CaTiO₃'s permittivity in r²SCAN+rVV10 is about 290 to 590 along its axes, against a measured 170 at room temperature (quoted by Železný and others).", "A ferroelectric cell's permittivity is that of one frozen domain. So a dopant or strain that makes it more polar can lower it here, and yet raise it at room temperature, by bringing the Curie point nearer. No such permittivity has a check against measurements.", "A finer k-mesh moved a soft mode's force constant by up to 0.1 eV/Å² in rutile, anatase and SrTiO₃, which is about 3% of a permittivity of 100, and 30% of one of 1,000. Equivalent axes can differ by as much. Four cases were repeated whole on finer meshes, which moved their gaps by under 1%.", "In the first 63 repeats in Quantum ESPRESSO, with other potentials, PBEsol's 1/ε differed by a median 3%. Soft crystals differed more: KTaO₃'s permittivity was about 330 here and 2,500 there, and BaO's 109 and 75.", "A doped cell is one arrangement, and not an average over them. So the arrangement, and the cell's shape, can decide the sign of a change, and of a trend with the share.", "The learned potential slightly favours polar forms. Of the first 135 cells that were searched again from another seed, two ended lower, by 1 and 4 meV per formula unit. "], "doubts": ["Some of these results are doubtful; see the notes after them."], "static_permittivity_along_a_b_c": {"r²SCAN+rVV10": [53.9, 53.9, 23.3], "PBEsol": [49.7, 49.7, 21.7], "LDA": [99.4, 99.4, 36.6]}, "optical_permittivity_along_a_b_c": {"PBEsol on the r²SCAN+rVV10 structure": [6.31, 6.31, 5.8], "PBEsol": [6.19, 6.19, 5.7], "LDA": [6.71, 6.71, 6.24]}, "along b (the most polarisable axis in PBEsol)": {"static_permittivity's_numerical_range": {"r²SCAN+rVV10": [52.4, 55.6], "PBEsol": [48.3, 51.2], "LDA": [93.4, 107]}, "permittivity_between_fields_of_±1_MV_per_cm": {"r²SCAN+rVV10": 54.0, "PBEsol": 49.5, "LDA": 100}, "polarisation_gained_in_each_field_uC_per_cm2": {"r²SCAN+rVV10": [4.69, 4.69], "PBEsol": [4.3, 4.3], "LDA": [8.79, 8.79]}, "energy_stored_in_each_field_J_per_cm3": {"r²SCAN+rVV10": [2.34, 2.34], "PBEsol": [2.14, 2.14], "LDA": [4.4, 4.4]}}, "soft_mode_along_a_b_c_per_cm": {"r²SCAN+rVV10": [233, 233, 89], "PBEsol": [228, 228, 87], "LDA": [45, 45, 63]}, "its_share_of_the_ions'_permittivity": {"r²SCAN+rVV10": [0.29, 0.29, 0.15], "PBEsol": [0.25, 0.25, 0.16], "LDA": [0.18, 0.18, 0.15]}, "the_cell's_lowest_and_highest_optical_vibration_per_cm": {"PBEsol": [51, 839]}, "gap_eV": {"r²SCAN+rVV10": 2.32, "PBEsol": 2.07, "LDA": 1.53, "HSE06": 3.27, "dielectric-dependent hybrid": 3.29}, "dielectric-dependent_hybrid's_share_of_exact_exchange": 0.163, "space_group": {"r²SCAN+rVV10": "P4_2mc, with a polar distortion", "PBEsol": "P4_2mc, with a polar distortion", "LDA": "P4_2mc, with a polar distortion"}, "a_b_c_A": {"r²SCAN+rVV10": [3.815, 3.815, 4.169], "PBEsol": [3.798, 3.798, 4.228], "LDA": [3.804, 3.804, 3.984]}, "angles_deg": {"r²SCAN+rVV10": [90.0, 90.0, 90.0], "PBEsol": [90.0, 90.0, 90.0], "LDA": [90.0, 90.0, 90.0]}, "volume_per_formula_unit_A3": {"r²SCAN+rVV10": 60.68, "PBEsol": 60.99, "LDA": 57.64}, "mean_polar_shift_of_Ti_along_a_b_c_A": {"r²SCAN+rVV10": [0.0, 0.0, -0.354], "PBEsol": [0.0, 0.0, -0.388], "LDA": [0.0, 0.0, -0.262]}, "mean_angle_at_the_anions_that_join_octahedra_deg": {"r²SCAN+rVV10": 159.2, "PBEsol": 158.0, "LDA": 161.0}, "what_explains_them_in_r²SCAN+rVV10": {"by_element": {"Ca": {"mean_bond_A": 2.509, "shortest_bond_A": 2.35, "coordination": 8.1, "largest_shift_A": 0.71, "mean_PBEsol_born_charge_along_a_b_c_e": [2.66, 2.66, 2.6]}, "Pb": {"mean_bond_A": 2.583, "shortest_bond_A": 2.398, "coordination": 7.0, "largest_shift_A": 0.48, "mean_PBEsol_born_charge_along_a_b_c_e": [3.38, 3.38, 3.67]}, "Ti": {"mean_bond_A": 1.901, "shortest_bond_A": 1.772, "coordination": 4.8, "largest_shift_A": 0.36, "mean_PBEsol_born_charge_along_a_b_c_e": [6.17, 6.17, 4.71]}, "O": {"largest_shift_A": 0.36, "mean_PBEsol_born_charge_along_a_b_c_e": [-3.06, -3.06, -2.62]}}, "framework's_bonds": {"ideal": 48, "lost": 0, "new": 0}, "valence_edge": {"over_the_mean_potential_at_the_oxygen_cores_eV": 122.74, "elements'_shares": {"O": 0.67, "Pb": 0.3}}, "conduction_edge": {"over_the_mean_potential_at_the_oxygen_cores_eV": 125.06, "elements'_shares": {"Ti": 0.97}}}, "changes": {"from": "perovskite CaTiO₃, stress-free", "1000 over the mean static permittivity": {"r²SCAN+rVV10": 20.9, "PBEsol": 24.6, "LDA": 7.5, "methods_agree_on_the_sign": "yes", "note": "In PBEsol this change is only an estimate, since a direction in the cell that it's compared with is too flat to resolve. With a force constant of 0.02 eV/Å² there, 1000 over that cell's permittivity is 0.2, but it could be from 0 to 0.9."}, "the permittivity between fields of ±1 MV/cm along the most polarisable axis": {"r²SCAN+rVV10": -137.0, "PBEsol": -158.5, "LDA": -49.0, "methods_agree_on_the_sign": "yes"}, "the gap, in eV": {"r²SCAN+rVV10": -0.52, "PBEsol": -0.36, "LDA": -0.89, "HSE06": -0.7, "dielectric-dependent hybrid": -0.57, "methods_agree_on_the_sign": "yes"}}, "r²SCAN+rVV10_structure": {"cell_A": [[7.63, 0.0, 0.0], [0.0, 7.63, 0.0], [0.0, 0.0, 8.338]], "fractional_positions": {"Ca": "0.0000 0.0000 0.9637; 0.0000 0.0000 0.4637; 0.0000 0.5000 0.4362; 0.5000 0.0000 0.9362", "Pb": "0.0000 0.5000 0.9755; 0.5000 0.0000 0.4755; 0.5000 0.5000 0.9631; 0.5000 0.5000 0.4631", "Ti": "0.2510 0.2423 0.2282; 0.2423 0.2510 0.7282; 0.2510 0.7577 0.2282; 0.2423 0.7490 0.7282; 0.7490 0.2423 0.2282; 0.7577 0.2510 0.7282; 0.7490 0.7577 0.2282; 0.7577 0.7490 0.7282", "O": "0.2724 0.2081 0.0190; 0.0000 0.2371 0.2448; 0.2503 0.0000 0.2994; 0.2081 0.2724 0.5190; 0.0000 0.2503 0.7994; 0.2371 0.0000 0.7448; 0.2724 0.7919 0.0190; 0.0000 0.7629 0.2448; 0.2480 0.5000 0.2517; 0.2081 0.7276 0.5190; 0.0000 0.7497 0.7994; 0.2486 0.5000 0.7905; 0.7276 0.2081 0.0190; 0.5000 0.2486 0.2905; 0.7497 0.0000 0.2994; 0.7919 0.2724 0.5190; 0.5000 0.2480 0.7517; 0.7629 0.0000 0.7448; 0.7276 0.7919 0.0190; 0.5000 0.7514 0.2905; 0.7520 0.5000 0.2517; 0.7919 0.7276 0.5190; 0.5000 0.7520 0.7517; 0.7514 0.5000 0.7905"}}, "notes_on_the_results": {"doubts": ["The functionals end in different forms of the perovskite cell, whose framework's bonds number 48 in r²SCAN+rVV10, 40 in PBEsol and 48 in the LDA.", "In r²SCAN+rVV10, PBEsol and the LDA the cell is polar, so its permittivity may be a frozen ferroelectric's, and far from that at room temperature."]}, "run_times": ["a search with the learned potential PET-MAD, 3 runs (20 to 40 atoms): 76 to 256 s each on 16 vCPUs (AMD EPYC).", "PBEsol relaxation in VASP, 2 runs (40 atoms): 275 to 787 s each on 32 vCPUs (AMD EPYC).", "PBEsol forces on displaced atoms in VASP, 3 runs (40 atoms): 1,229 to 1,916 s each on 32 vCPUs (AMD EPYC, Intel Xeon).", "r²SCAN+rVV10 relaxation in VASP, 4 runs (40 atoms): 1,187 to 1,608 s each on 32 vCPUs (AMD EPYC).", "PBEsol permittivity and Born charges by perturbation theory in VASP, 2 runs (40 atoms): 2,266 to 2,470 s each on 32 vCPUs (Intel Xeon).", "r²SCAN+rVV10 forces on displaced atoms in VASP, 3 runs (40 atoms): 1,100 to 2,378 s each on 32 vCPUs (AMD EPYC, Intel Xeon).", "r²SCAN+rVV10 relaxation under constant forces in VASP (40 atoms): 1,995 s on 32 vCPUs (AMD EPYC).", "r²SCAN+rVV10 levels on a fine mesh in VASP (40 atoms): 1,061 s on 32 vCPUs (AMD EPYC).", "PBEsol relaxation under constant forces in VASP (40 atoms): 253 s on 32 vCPUs (AMD EPYC).", "PBEsol levels on a fine mesh in VASP, 2 runs (40 atoms): 409 to 560 s each on 32 vCPUs (AMD EPYC, Intel Xeon).", "LDA relaxation in VASP, 3 runs (40 atoms): 301 to 1,207 s each on 32 vCPUs (AMD EPYC, Intel Xeon).", "LDA forces on displaced atoms in VASP, 3 runs (40 atoms): 326 to 1,395 s each on 32 vCPUs (AMD EPYC).", "LDA permittivity and Born charges by perturbation theory in VASP (40 atoms): 3,538 s on 32 vCPUs (Intel Xeon).", "LDA relaxation under constant forces in VASP (40 atoms): 483 s on 32 vCPUs (Intel Xeon).", "LDA levels on a fine mesh in VASP (40 atoms): 536 s on 32 vCPUs (AMD EPYC).", "HSE06 single point in VASP, 3 runs (20 to 40 atoms): 455 to 1,166 s each on 32 vCPUs (AMD EPYC, Intel Xeon).", "dielectric-dependent hybrid single point in VASP (40 atoms): 975 s on 32 vCPUs (Intel Xeon).", "PBEsol relaxation in VASP, 4 runs (20 atoms): 95 to 377 s each on 16 vCPUs (AMD EPYC, Intel Xeon).", "PBEsol forces on displaced atoms in VASP, 3 runs (20 atoms): 582 to 895 s each on 16 vCPUs (AMD EPYC).", "r²SCAN+rVV10 relaxation in VASP, 2 runs (20 atoms): 630 to 903 s each on 16 vCPUs (AMD EPYC).", "PBEsol permittivity and Born charges by perturbation theory in VASP, 2 runs (20 atoms): 872 to 1,710 s each on 16 vCPUs (AMD EPYC).", "r²SCAN+rVV10 forces on displaced atoms in VASP, 5 runs (20 atoms): 498 to 1,066 s each on 16 vCPUs (AMD EPYC, Intel Xeon).", "LDA relaxation in VASP, 2 runs (20 atoms): 141 to 854 s each on 16 vCPUs (AMD EPYC).", "LDA forces on displaced atoms in VASP, 3 runs (20 atoms): 151 to 1,448 s each on 16 vCPUs (AMD EPYC).", "PBEsol levels on a fine mesh in VASP, 2 runs (20 atoms): 107 to 129 s each on 16 vCPUs (Intel Xeon)."]}